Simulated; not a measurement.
{"film": "amorphous SnO₂", "defect": "one H in an oxygen vacancy", "series": "Single H atoms in oxygen vacancies in amorphous SnO₂, from site to site", "method": "Plane-wave PAW DFT in our DFT code, at the one k-point (¼, ¼, ¼) and at the film's own fixed lattice. r²SCAN found the structures, with the middle of a smooth cutoff at 330 eV in the searches and then at 540 eV. HSE06, DD-PBE0 and HISS are single points at those structures, at 510 eV. DD-PBE0 has 1/ε∞ = 0.259 of exact exchange, by the film's calculated ε∞, and HISS is a double range-separated hybrid. An even number of electrons was relaxed without spin, and then tested for a lower magnetic state in r²SCAN, but in the hybrids only at saddles with a narrow gap. \"HSE06, relaxed\" is no single point, but has each structure converged again in HSE06. At each charge DFT relaxed starting structures about the site, and for a full shell that stayed there a learned potential proposed more. The lowest form at the site was taken, which needn't be the lowest in the cell. Where hops were searched, it then settled, step by step, into any lower minimum that it reaches with its electrons kept, either over less than 0.2 eV or, if that minimum is no hop away, by a way no higher than its lowest hop. Values are for the settled form unless they say otherwise. Only forms with the H on metal were searched, and a hydroxyl beside trapped electrons may lie lower, as one did by 1.1 eV in r²SCAN in a cell of amorphous SnO₂. Further electrons count as the defect's if a metal within 4.2 Å of the H has a good share of them, so their trap may be a new bond beside it. Some starts at −1 moved metals, an O or the H by 1 to 3 Å to make room for one, and how fast such a form arises is unknown. The learned potential followed up only the first round of those starts, and only where that gave a new or lower form. A formation energy has the Fermi level at the conduction edge, counts O from ½O₂ and H from ½H₂ at rest, and has Kumagai and Oba's correction for a charge's images. A level (q/q′) is the Fermi level at which those charges tie. Levels are counted from the same method's conduction edge in the perfect cell, with its atoms at rest, so a negative one is in the gap and a positive one in the band. That edge is at Γ, from a 2×2×2 mesh. Electrons that spread over more than a quarter of the atoms are the band's, and give no value. Atoms' shares and charges, lengths and harmonic wavenumbers are r²SCAN's. A free energy adds the ideal gas and three modes for each atom that comes or goes, and no other change in the film's vibrations or edges. To see whether the glass itself had relaxed, each full shell's form was undone, with any missing O put back in the best of up to 25 holes. A form one hop away wasn't, and may include such a gain. It's the end of one of the lowest few hops, and others may end lower. A metal counts as bonded to O and to H within 2.6 and 2.35 Å for Sn. A bond to O is broken or made if it passes that by 0.15 Å on both sides. Coordinates are in Å from the O, the vacant site, the H or the middle of two H.", "film's_making": "The film is modelled by 6 cubic and periodic cells of 156 atoms, with no surface and no hydrogen of their own. They're fully oxidised (Sn at +4), so no cation dopes them, and they have no carriers. A learned potential cooled each from a melt, at 30 K/ps from 1,900 to 700 K, at no pressure. r²SCAN relaxed the cells to zero pressure, though a cube keeps a shear stress, mostly of 1 to 2 GPa, and aged them: it put a vacancy (neutral, and +2) or a proton at each O, or a hydride beside each metal atom, relaxed, undid that and relaxed again, and kept forms that were over 0.04 eV lower with no O–O or metal–metal bond. A wider search can still find lower ones. A sputtered or ALD film isn't made so, and its structure may differ.", "known_errors": "A random sample of defects was repeated, across some tens of amorphous oxides of In or Sn with various other cations. At the same structures, 34 r²SCAN levels differed in VASP by 0.03 eV, and 70 formation energies by 0.05 (root mean squares; 2 and 4% of the gap). From each method's conduction edge, 136 levels lay on average 0.53 eV higher in r²SCAN than in the RPA with G₀W₀'s edge, and 0.38 higher in HSE06 (20 and 14% of G₀W₀'s gap). DD-PBE0's and HISS's differed from the RPA's by 2 and 4% of it (root mean squares), though their gaps are 19 and 23% wider. None of those was a one-electron level, or that of a hydroxyl's own search. The following tests are of the same methods in amorphous In–Ga–Zn oxides, and not in this film. At 34 sites r²SCAN's search was repeated with twice the effort and another seed. Of their 60 forms, 49 kept their energy within 0.05 eV. Seven came out lower, by up to 0.4 eV (about 30% of r²SCAN's gap), and four higher, by up to 0.75. Forms in five compositions were relaxed again in cells eight times as large, in r²SCAN at the lower cutoff and with no new search. Some bare vacancies then gave their electrons to the band, and fell by 0.4 to 1.5 eV (30% of r²SCAN's gap or more), so the small cell can hold forms that a film wouldn't. They were all three neutral ones whose filled level lay within 0.3 eV of the conduction edge, three of 13 from there to 0.7, and seven of nine at +1 within 0.6, but none of 13 deeper forms. With electrons kept at the defect, 39 levels moved by 0.05 eV (root mean square; 4% of that gap), and 81 formation energies by 0.06, but 20 others, in which more than five atoms move over 0.5 Å, by 0.18 (15%). Those tests were made before starts that rearrange the film were added at −1. With about twice the starts, that form's energy then stayed within 0.05 eV at 11 of 16 sites, fell at two, by up to 0.7 eV (about half of r²SCAN's gap), and rose at three, by up to 0.5. In cells eight times as large, 20 forms with two electrons trapped beside one H were relaxed again too. Five of the nine whose filled level lay over r²SCAN's conduction edge or within 0.3 eV of it gave them to the band, but none of 11 deeper ones. With their electrons kept, their levels moved by 0.05 eV (root mean square; 3% of r²SCAN's gap).", "lab_check": "Nothing that this method gives for defects in this film has been checked against measurements. Against six measured amorphous oxides with Sn or Mg, HSE06's gaps were on average 31% too narrow, and HISS's and DD-PBE0's 12 and 15% off (root mean squares). What follows is of the same method in oxides of In, Ga and Zn alone. We found no measured thermodynamic level or formation energy of this defect in an amorphous film, so those and their trends with composition are unchecked. In crystalline ZnO, r²SCAN makes H on an O site a shallow donor, as is observed. Five of hydrogen's harmonic wavenumbers in crystalline ZnO and In₂O₃ were 5.3% from measured ones in r²SCAN (root mean square, with the stretches' anharmonicity taken out), which just misses our bar of 5%. This defect's two were 8% low and 5% high. HSE06's gap of amorphous InGaZnO₄ is 21% under measured ones, and DD-PBE0's and HISS's are 8 to 9% over.", "cell": {"atoms": "Sn52 O104", "side_Å": 12.63, "film's_density_g/cm³": 6.41}, "site": "cell 2, site 63 (Sn3), an O that was chosen at random, apart from its cell's others", "that_O_in_the_perfect_film": {"its_metals_(and_how_many_O_each_has)": "Sn at 1.99 Å (6 O), Sn at 2.11 Å (5 O), Sn at 2.16 Å (6 O)", "electron's_potential_energy_over_the_mean_at_O_eV": 0.04}, "cell's_gap_eV": {"r²SCAN": 0.89, "HSE06": 1.85, "DD-PBE0": 2.64, "HISS": 2.8, "HSE06, relaxed": 1.91}, "calculated_static_permittivity_in_the_correction": 13.4, "those_methods_agree_on_it": true, "formation_energy_of_this_site's_vacancy_with_no_H,_before_any_settling_elsewhere,_by_charge_eV": {"0": {"r²SCAN": 4.83, "HSE06": 4.48, "DD-PBE0": 4.51, "HISS": 4.96, "HSE06, relaxed": 4.47}}, "notes": ["At charge +1, it settled outside the places or the bonding that were searched, and the values are for where it went.", "At charge −1, in r²SCAN, the highest filled level lies over the conduction edge or within 0.3 eV of it, so in a larger cell the band may take its electrons.", "At charge −1, a start whose charge was trapped further off, and so doesn't count as this defect's, lay 1.1 eV lower in the search.", "At charge −1, a start in which the vacancy or its H went to another place or bonding lay 1.3 eV lower in the search."], "note_on_the_runs": "A run of rough relaxations has up to four, with the time of all and the steps of the longest.", "run_times": ["rough r²SCAN relaxations of a search, in our DFT code, 48 runs (156 atoms): 72 to 3,352 s each on 4 vCPUs (AMD EPYC, Intel Xeon).", "relaxations with a learned potential, and not DFT, 2 runs (156 atoms): 7 to 10 s each on one shared H100.", "r²SCAN relaxation and single point, in our DFT code, 4 runs (156 atoms): 209 to 489 s each on 8 vCPUs (AMD EPYC, Intel Xeon).", "single points in HSE06, DD-PBE0, HISS, with the search for lower states, in our DFT code, 4 runs (156 atoms): 39 to 56 s each on one H100.", "HSE06 relaxation and single point, in our DFT code, 4 runs (156 atoms): 21 to 27 s each on one H100.", "r²SCAN force constants by finite differences, in our DFT code, 3 runs (156 atoms): 194 to 416 s each on 8 vCPUs (AMD EPYC, Intel Xeon).", "the molecule O₂ in each method, in our DFT code (2 atoms): 82 s on one H200.", "the molecule H₂ in each method, in our DFT code (2 atoms): 61 s on one H200.", "single points in r²SCAN, HSE06, DD-PBE0, HISS, with the search for lower states, in our DFT code (156 atoms): 4,102 s on 32 vCPUs (Intel Xeon).", "single points in HSE06, with the search for lower states, in our DFT code (156 atoms): 39 s on one H100."]}